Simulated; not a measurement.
{"formula": "Sc3Zn7Al2", "space_group": "R-3m", "property": "orbital make-up of the electronic states", "method": {"name": "r²SCAN, with Löwdin's projections of the states", "program": "our DFT code", "known_error": "In our tests on 61 crystals, our DFT code and VASP agreed within 0.05 eV on a centre and 1 point on a share nine times in ten, but another choice of orbitals often changes a share by 10 to 60% of itself, and typically moves a centre by 0.1 eV, or by 0.3 for an early metal's d and 0.7 for a metal's p."}, "notes": ["Our DFT code projects the states on free atoms' orbitals, made orthogonal by Löwdin's method, and our own script averages over energy, so counts and shares are approximate.", "A shell's centre is the mean energy of the middle 80% of its filled states, over all its element's atoms, and its marks are the means around their 10% and 90% points. Its count includes its share of the bonds, so a formally empty shell has one too.", "In our tests against measurement (in arXiv:1505.05245 and arXiv:2007.11150), r²SCAN put the d states of Zn and Cd 1.6 to 3.2 eV too high.", "Energies are from the Fermi level, and states are counted down to −17 eV. A shell may have gaps between its marks, so its centre is a mean and needn't be a level. Weight in a distant band can pull a mark far out, and the centre too.", "Densities of states are of both spins, and are converged to about 5%, except beside narrow peaks and in dips. Those at the Fermi level are averaged over about 0.1 eV, so beside a steep edge they take in its tail.", "The rest of the states lies in shells that aren't named, such as most elements' outer s, or in no orbital, as between the atoms. Most metals' empty p shells aren't projected on, so their neighbours' counts and shares take in part of that weight.", "The d shell of Sc is wide enough to take in part of the neighbours' states, so its weight in the filled states and at the Fermi level can be too high."], "caution": "The crystal's structure or ground state is in some doubt; see the notes after the results.", "structure": {"cell": {"a": 5.221, "c": 24.937}, "sites": [["Sc", "3a", 0, 0, 0], ["Sc", "6c", 0, 0, 0.1425], ["Zn", "3b", 0, 0, 0.5], ["Zn", "18h", 0.1635, 0.8365, 0.2484], ["Al", "6c", 0, 0, 0.3344]], "relaxed_in": "r²SCAN", "starting_structure": "a calculated one from the Alexandria database"}, "values": {"filled_shells": {"Sc 3d": {"electrons_per_atom": 2.2, "centre_eV": -1.49, "lower_mark_eV": -5.3, "upper_mark_eV": -0.2}, "Zn 3d": {"electrons_per_atom": 9.9, "centre_eV": -7.72, "lower_mark_eV": -8.3, "upper_mark_eV": -7.2}, "Al 3p": {"electrons_per_atom": 3.0, "centre_eV": -3.83, "lower_mark_eV": -8.1, "upper_mark_eV": -0.8}}, "states_at_the_fermi_level_per_eV_per_atom": 0.62, "mean_states_per_eV_per_atom_in_ranges_from_the_fermi_level": {"−1.5 to 0 eV": 0.44, "−0.3 to 0 eV": 0.54, "0 to 0.3 eV": 0.59, "0 to 1.5 eV": 0.45}, "shares_at_the_fermi_level_percent": {"Sc 3d": 65, "Al 3p": 11, "Zn 3d": 2, "the rest": 22}, "states_at_the_fermi_level_per_eV_per_atom_of_its_element": {"Sc 3d": 1.61, "Zn 3d": 0.018, "Al 3p": 0.39}}, "ground_state": {"method": "r²SCAN", "program": "our DFT code", "energy_above_hull_meV_per_atom": 53, "magnetic_order": "antiferromagnetic", "kind_of_order_is_decided_in_this_method": false}, "notes_on_the_results": {"notes": ["Within 1.5 eV of the Fermi level the density of states, per eV and atom and averaged over about 0.1 eV, is highest (0.64) at +0.05 eV. Within 1.5 eV of the Fermi level it is lowest (0.33) at +1.25 eV.", "The remaining notes are on the crystal's structure and ground state.", "The magnetic order is undecided, since the lowest states are too close to rank with confidence. DFT often gives a metal weak moments that the real one lacks, so this one's may not be real."]}, "run_times": {"this_property": ["Our DFT code, r²SCAN single point with density of states (24 atoms, 196 k-points, 1,352-point k-mesh for the density of states, spin-polarised): 4.3 min on 16 vCPUs (AMD EPYC)."]}}